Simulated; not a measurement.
{"formula": "Be3Al2Si6O18", "space_group": "P6/mcc", "property": "relaxed structure and ground state", "method": {"name": "rev-vdW-DF2", "program": "VASP 6.6.1", "in_general": "The crystal is relaxed with density functional theory in VASP, a plane-wave PAW code, using rev-vdW-DF2, a nonlocal van der Waals functional, with spin. DFT starts from a learned potential's guess (PET-MAD or PET-OMat) where that lies near the starting structure, and from the starting structure too where the guess goes far. A few collinear magnetic orders are tried wherever a moment survives, and the relaxation keeps the starting symmetry unless such an order lowers it. All this is at 0 K, for perfectly ordered crystals, without zero-point energy, spin–orbit coupling or a Hubbard U. VASP gives the energies, forces and stresses, and our own optimiser moves the atoms and the cell, with the stress corrected for the finite cutoff."}, "structure": {"cell": {"a": 9.281, "c": 9.255}, "sites": [["Be", "6f", 0.5, 0, 0.25], ["Al", "4c", "1/3", "2/3", 0.25], ["Si", "12l", 0.1158, 0.388, 0], ["O", "12l", 0.0737, 0.7636, 0], ["O", "24m", 0.1452, 0.4992, 0.1457]], "relaxed_in": "rev-vdW-DF2", "starting_structure": "a measured one from the Crystallography Open Database", "before_relaxation": {"space_group": "P6/mcc", "cell": {"a": 9.208, "c": 9.188}, "sites": [["Be", "6f", 0.5, 0, 0.25], ["Al", "4c", "1/3", "2/3", 0.25], ["Si", "12l", 0.1159, 0.3876, 0], ["O", "12l", 0.0734, 0.7631, 0], ["O", "24m", 0.1456, 0.4985, 0.1453]]}}, "values": {"volume_Å3_per_atom": 11.9, "density_g_per_cm3": 2.59, "formation_energy_eV_per_atom": -2.951, "band_gap_eV": 5.07, "least_direct_gap_eV": 5.14, "magnetic_order": "none"}, "measured": ["Measured at an unlisted temperature: a = 9.208 Å and c = 9.188 Å (Hazen et al., American Mineralogist 71, 977, 1986; COD 9001018). The relaxed volume is 2.3% larger. In the measured cell, the relaxed fractional coordinates put every atom within 0.01 Å of its measured place."], "notes_on_the_results": {"notes": ["Relaxed Be₃Al₂Si₆O₁₈: space group P6/mcc, 58 atoms in the primitive cell, 11.90 Å³ per atom, 2.59 g/cm³", "Neighbours: Be has 4 O at 1.66 Å [BeO₄, with angles of 91, 109 and 132°]. Al has 6 O at 1.92 Å [AlO₆ octahedron, angles 76 to 97°]. Si has 4 O (2 at 1.61 and 2 at 1.64 Å) [SiO₄ tetrahedron]. O1 has 2 Si at 1.61 Å (168° apart). O2 has 1 Si at 1.64 Å, 1 Be at 1.66 Å and 1 Al at 1.92 Å. The shortest Be–Al distance is 2.68 Å, Be–Si 2.95 Å, Si–Si 3.20 Å and Al–Si 3.30 Å.", "Formation energy: −2.951 eV per atom, from hcp Be (space group P6_3/mmc), fcc Al (space group Fm-3m), Si (space group Fd-3m) and O₂ molecules.", "Magnetism: no moments survive from a start with parallel spins.", "Band gap (rev-vdW-DF2): 5.07 eV, indirect, from K to Γ. The least direct gap is 5.14 eV, at Γ."]}, "run_times": {"this_calculation": ["The learned potential PET-MAD, first guess at the structure, which DFT may not use (58 atoms): 14 s on 4 vCPUs (Intel Xeon).", "VASP, rev-vdW-DF2 single point, 2 runs (58 atoms): 3.2 min (2×2×2 k-mesh, spin-polarised, light settings) and 5.9 min (4×4×4 k-mesh) on 32 vCPUs.", "The learned potential PET-OMat, finite-difference Hessian to precondition DFT's relaxation (58 atoms): 15 s on 4 vCPUs (AMD EPYC).", "VASP, rev-vdW-DF2 relaxation (58 atoms, 2×2×2 k-mesh, 3 steps): 7.3 min on 32 vCPUs (Intel Xeon).", "VASP, rev-vdW-DF2 single point with band energies (58 atoms, 3×3×3 k-mesh, bands at 66 k-points): 14 min on 32 vCPUs (AMD EPYC).", "Together these used 16 vCPU-hours."]}}